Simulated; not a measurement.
{"material": "amorphous Si₇₄Al₂₆ oxynitride with 8% N", "family": "silicate glasses and oxynitrides", "design": {"base": "Si", "second": "Al", "second_percent": 26, "third": null, "third_percent": 0, "fourth": null, "fourth_percent": 0, "nitrogen": 8}, "nominal_atomic_percent": {"Al": 9.29, "N": 5.14, "O": 59.12, "Si": 26.45}, "method": "One cell of this glass, which learned potentials quenched from the melt and DFT then relaxed. One cell's values scatter about the glass's. Springs kept the hot anions from pairing. So fast a quench leaves more disorder than a real glass has, and the composition may really crystallise or unmix. VASP then calculated the cells in r²SCAN+rVV10 at one k-point, without spin. A learned potential proposes how the ions follow a strain or a field, and directions in which it slides are pinned. That can leave one cell's modulus a fifth too high. The moduli are Voigt's averages, an upper bound. Neighbours are counted within 1.32 times the cation's usual distance to its three nearest anions, and their means are over the cations. The mean bond length averages each kind of bond's median. The formation energy is from the elements' crystals and molecules, with no correction. The electrons' responses are plain r²SCAN's. The spectrum is of independent electrons on a finer mesh, with the empty bands raised by HSE06's shift. Tauc's line is fitted where α is 30,000 to 200,000 per cm, and no gap is given where it ends well below the cells' lowest transitions. The index is at 633 nm, from ε∞ in a finite field, with that spectrum's dispersion.", "check_against_measurements": {"summary": "Against measurements on dense films and bulk glasses of oxides and oxynitrides, this method's mean error, and its root-mean-square error in a change, were: density 1% low and 5% (45 cases); Young's modulus 18% low and 21% (29 cases); index 1% high and 3% (34 cases); dielectric constant κ 3% low and 37% (76 cases); Tauc gap 13% low and 23% (31 cases, and 1 with no value). Over amorphous materials of all sorts, they were 1% high and 2% for 50 bond lengths, and 1% high and 13% for 53 coordination numbers. No formation energy or thermal conductivity was compared.", "properties": {"density": {"bar": "met", "least_change_taken_as_resolved": "12%"}, "Young's modulus": {"bar": "missed, with an error in a change of 21% (23% among films), against a bar of 11% and 64% for predicting no change", "least_change_taken_as_resolved": "26%"}, "refractive index": {"bar": "missed, with an error in a change of 4.1% among films, against a bar of 3.5% and 19% for predicting no change", "least_change_taken_as_resolved": "7%"}, "dielectric constant κ": {"bar": "missed, with an error in a change of 37% (45% among films), against a bar of 15% and 90% for predicting no change", "least_change_taken_as_resolved": "57%"}, "Tauc gap": {"bar": "missed, with an error in a change of 23%, against a bar of 9% and 39% for predicting no change", "least_change_taken_as_resolved": "26%"}, "mean bond length": {"bar": "missed, with an error in a change of 2.7% among films, against a bar of 2% and 22% for predicting no change", "least_change_taken_as_resolved": "4%"}, "mean coordination number": {"bar": "missed, with an error in a change of 13% (15% among films), against a bar of 10% and 69% for predicting no change", "least_change_taken_as_resolved": "17%"}}}, "atoms_in_the_cell": {"Al": 9, "N": 5, "O": 58, "Si": 26}, "density_g_per_cm3": 2.419, "youngs_modulus_gpa": 71.127, "mean_coordination": 3.943, "mean_bond_length_angstrom": 1.67, "formation_energy_ev_per_atom": -2.789, "static_dielectric_constant": 4.831, "refractive_index": 1.553, "tauc_gap_ev": 5.679, "bulk_modulus_gpa": 35.35, "shear_modulus_gpa": 30.536, "electronic_dielectric_constant": 2.377, "hse06_gap_between_levels_at_gamma_ev": 4.501, "failures": [], "structure_from_the_learned_potential": {"cubic_cell_side_angstrom": 11.066, "positions_angstrom": {"Al": [[4.241, 1.741, 1.425], [10.046, 9.943, 0.443], [9.304, 1.213, 2.432], [3.214, 4.482, 2.204], [0.641, 7.611, 2.072], [1.737, 1.765, 2.977], [3.651, 7.034, 2.674], [8.435, 9.502, 4.713], [10.514, 1.73, 10.534]], "N": [[9.769, 0.653, 0.736], [7.897, 2.353, 3.069], [9.287, 7.767, 4.653], [3.573, 5.995, 1.226], [1.691, 3.641, 2.663]], "O": [[3.775, 5.437, 3.723], [6.387, 1.786, 5.304], [6.806, 9.581, 4.198], [9.33, 10.647, 3.664], [6.938, 7.072, 10.686], [1.24, 7.546, 0.51], [6.726, 7.025, 3.788], [0.055, 9.44, 10.219], [4.489, 0.048, 9.469], [0.831, 9.852, 4.424], [0.037, 6.013, 2.516], [2.665, 1.146, 1.701], [10.363, 5.588, 6.11], [1.459, 7.408, 9.003], [2.316, 2.178, 7.298], [10.098, 3.401, 10.901], [0.885, 1.558, 9.561], [10.107, 3.514, 2.744], [4.607, 8.323, 3.224], [2.984, 8.85, 5.609], [7.161, 0.173, 9.825], [3.195, 5.367, 9.64], [8.222, 5.022, 9.822], [1.35, 5.148, 7.808], [3.36, 6.772, 7.301], [5.931, 3.98, 3.986], [10.446, 3.436, 7.581], [10.924, 9.294, 2.066], [8.475, 5.122, 3.876], [0.11, 0.927, 2.989], [5.456, 0.86, 0.619], [8.599, 8.99, 0.395], [7.843, 8.741, 8.928], [7.72, 6.421, 6.123], [5.263, 5.467, 5.997], [0.06, 0.876, 7.18], [4.223, 9.096, 7.95], [3.732, 3.479, 5.494], [2.172, 1.555, 4.648], [9.885, 7.829, 7.379], [6.782, 1.893, 8.005], [8.382, 9.83, 6.479], [5.973, 9.362, 10.854], [9.268, 1.533, 8.935], [7.282, 3.957, 6.663], [8.781, 1.815, 6.334], [2.222, 10.773, 8.124], [7.565, 2.67, 10.525], [2.74, 9.275, 10.206], [3.921, 3.536, 0.818], [5.594, 4.906, 10.502], [0.801, 7.557, 5.63], [2.007, 7.784, 3.269], [5.027, 1.873, 2.979], [8.144, 4.49, 1.318], [6.39, 6.003, 8.273], [5.349, 8.078, 5.812], [1.097, 3.761, 5.595]], "Si": [[2.344, 2.68, 5.745], [5.71, 10.925, 10.514], [8.577, 3.894, 10.926], [3.401, 10.057, 8.957], [7.639, 1.601, 9.34], [7.37, 8.601, 10.55], [1.708, 8.53, 4.741], [3.988, 8.144, 6.686], [8.639, 8.773, 7.596], [7.251, 2.352, 6.529], [5.823, 8.326, 4.247], [0.304, 4.507, 6.788], [6.647, 5.425, 6.802], [0.314, 4.47, 2.62], [8.496, 3.927, 2.794], [4.667, 4.58, 4.812], [10.922, 10.414, 3.294], [1.33, 8.444, 10.257], [8.073, 6.548, 4.515], [4.059, 5.038, 11.0], [2.381, 6.186, 8.481], [1.415, 1.095, 8.117], [6.774, 5.748, 9.821], [10.329, 7.192, 5.904], [9.94, 1.918, 7.438], [6.301, 2.373, 3.761]]}}, "structure_relaxed_by_dft": {"cubic_cell_side_angstrom": 11.061, "positions_angstrom": {"Al": [[4.231, 1.746, 1.417], [10.041, 9.94, 0.453], [9.317, 1.23, 2.438], [3.232, 4.481, 2.205], [0.638, 7.606, 2.076], [1.74, 1.752, 2.97], [3.642, 7.038, 2.675], [8.435, 9.505, 4.726], [10.508, 1.72, 10.523]], "N": [[9.771, 0.656, 0.743], [7.893, 2.359, 3.066], [9.282, 7.771, 4.65], [3.584, 5.992, 1.229], [1.704, 3.631, 2.653]], "O": [[3.768, 5.449, 3.729], [6.372, 1.797, 5.296], [6.806, 9.586, 4.207], [9.322, 10.648, 3.668], [6.937, 7.069, 10.688], [1.236, 7.554, 0.512], [6.716, 7.032, 3.763], [0.034, 9.43, 10.206], [4.494, 0.047, 9.467], [0.834, 9.848, 4.424], [0.039, 5.999, 2.501], [2.674, 1.105, 1.711], [10.348, 5.58, 6.1], [1.462, 7.412, 8.994], [2.317, 2.172, 7.291], [10.103, 3.396, 10.876], [0.881, 1.541, 9.548], [10.107, 3.498, 2.734], [4.589, 8.339, 3.222], [2.979, 8.843, 5.621], [7.165, 0.167, 9.829], [3.184, 5.361, 9.633], [8.223, 5.027, 9.804], [1.337, 5.143, 7.803], [3.355, 6.759, 7.294], [5.934, 3.999, 3.986], [10.436, 3.425, 7.579], [10.92, 9.287, 2.074], [8.479, 5.129, 3.856], [0.11, 0.935, 3.001], [5.46, 0.878, 0.616], [8.597, 8.98, 0.441], [7.875, 8.756, 8.964], [7.708, 6.408, 6.093], [5.248, 5.457, 6.009], [0.06, 0.861, 7.163], [4.228, 9.074, 7.96], [3.727, 3.471, 5.478], [2.167, 1.544, 4.642], [9.877, 7.819, 7.384], [6.781, 1.872, 7.997], [8.405, 9.842, 6.492], [5.971, 9.359, 10.867], [9.268, 1.517, 8.926], [7.275, 3.953, 6.673], [8.774, 1.808, 6.32], [2.228, 10.758, 8.107], [7.567, 2.677, 10.506], [2.729, 9.286, 10.206], [3.907, 3.525, 0.8], [5.591, 4.904, 10.49], [0.792, 7.553, 5.639], [1.995, 7.764, 3.282], [5.004, 1.914, 2.974], [8.156, 4.493, 1.303], [6.397, 6.021, 8.265], [5.346, 8.061, 5.804], [1.09, 3.753, 5.592]], "Si": [[2.34, 2.674, 5.737], [5.711, 10.92, 10.518], [8.585, 3.898, 10.905], [3.405, 10.049, 8.952], [7.639, 1.593, 9.334], [7.374, 8.599, 10.576], [1.704, 8.521, 4.751], [3.992, 8.131, 6.687], [8.669, 8.808, 7.632], [7.244, 2.349, 6.522], [5.815, 8.334, 4.24], [0.29, 4.503, 6.784], [6.645, 5.426, 6.796], [0.324, 4.455, 2.623], [8.493, 3.928, 2.784], [4.661, 4.585, 4.812], [10.914, 10.412, 3.299], [1.321, 8.446, 10.249], [8.066, 6.555, 4.492], [4.055, 5.036, 10.99], [2.372, 6.178, 8.474], [1.415, 1.082, 8.103], [6.772, 5.752, 9.811], [10.312, 7.186, 5.903], [9.934, 1.906, 7.426], [6.296, 2.388, 3.753]]}}, "run_times": ["melt and quench on the learned potential PET-MAD-S 1.6, 6 runs (98 atoms): 7,065 to 7,682 s each on 4 vCPUs (AMD EPYC).", "r²SCAN+rVV10 relaxation in VASP, 6 runs (98 atoms): 190 to 440 s each on 16 vCPUs (AMD EPYC, Intel Xeon).", "r²SCAN response to a field in VASP, 4 runs (98 atoms): 832 to 1,515 s each on 16 vCPUs (AMD EPYC).", "r²SCAN response to a field in VASP (again, by damped steps, as the Born charges had missed their sum rule) (98 atoms): 1,743 s on 16 vCPUs (AMD EPYC).", "r²SCAN+rVV10 force constants in VASP, 4 runs (98 atoms): 548 to 712 s each on 16 vCPUs (AMD EPYC, Intel Xeon).", "r²SCAN+rVV10 elastic constants in VASP, 6 runs (98 atoms): 589 to 981 s each on 16 vCPUs (AMD EPYC, Intel Xeon).", "HSE06 levels in VASP, 4 runs (98 atoms): 101 to 176 s each on 16 vCPUs (AMD EPYC, Intel Xeon).", "r²SCAN optical spectrum in VASP, 4 runs (98 atoms): 316 to 540 s each on 16 vCPUs (AMD EPYC, Intel Xeon)."]}